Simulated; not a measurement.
{"formula": "NiAl2S4", "space_group": "Imma", "property": "infrared spectrum", "method": {"name": "r²SCAN, from the harmonic vibrations at Γ and the Born charges, with those charges from Berry phases, and with the electronic permittivity in HSE06", "program": "dft", "known_error": "In our tests of r²SCAN on 200 measured infrared and Raman lines of 41 crystals, half of the frequencies were within 1.6% and nine in ten within 7%, soft ones worst, but no intensity was compared with a measurement; none of those tests was on a magnet."}, "notes": ["In our tests HSE06's electronic permittivity was 5% below the measured one in MnO, and 7 to 25% below PBEsol+U's in four oxides.", "By symmetry, the optical modes are 5Ag + 2B1g + 4B2g + 4B3g, seen in Raman spectra alone; 8B1u + 6B2u + 6B3u, seen in infrared spectra alone; and 4Au, seen in neither.", "Only a few kinds of bond are examined in naming a mode's motion, so it may also stretch others.", "The lines are at their harmonic, transverse frequencies. Stability away from Γ wasn't calculated. Intensities are areas, averaged over directions and for a mole of the formula as it's written. A relative one has the largest as 100, and is null where symmetry forbids the line. Brackets give the direction of the field that is absorbed. Only the main shares of the kinetic energy are given.", "The remaining notes are on the crystal's structure and ground state.", "r²SCAN can choose the wrong magnetic order, or give one to a crystal that really has none."], "caution": "Some of these results are doubtful; see the notes after them.", "values": {"infrared_active_lines": 20, "strongest_line_cm-1": 348, "its_intensity_km_per_mol": 772, "total_intensity_km_per_mol": 3961, "highest_polar_longitudinal_frequency_cm-1": 490, "lines": [{"frequency_cm-1": 133, "symmetry": "B3u (∥ a)", "relative_intensity": 0, "raman_active": false, "kinetic_energy": "Ni 42%, S 35%, Al 22%"}, {"frequency_cm-1": 135, "symmetry": "Ag", "relative_intensity": null, "raman_active": true, "kinetic_energy": "Ni 81%, S 19%"}, {"frequency_cm-1": 136, "symmetry": "B2g", "relative_intensity": null, "raman_active": true, "kinetic_energy": "Ni 80%, S 20%"}, {"frequency_cm-1": 138, "symmetry": "B2u (∥ b)", "relative_intensity": 0, "raman_active": false, "kinetic_energy": "S 41%, Al 30%, Ni 29%"}, {"frequency_cm-1": 139, "symmetry": "B1u (∥ c)", "relative_intensity": 0, "raman_active": false, "kinetic_energy": "Ni 49%, S 31%, Al 20%"}, {"frequency_cm-1": 143, "symmetry": "Au", "relative_intensity": null, "raman_active": false, "kinetic_energy": "Al 56%, S 44%"}, {"frequency_cm-1": 148, "symmetry": "B3u (∥ a)", "relative_intensity": 0, "raman_active": false, "kinetic_energy": "Al 54%, S 42%"}, {"frequency_cm-1": 149, "symmetry": "B3g", "relative_intensity": null, "raman_active": true, "kinetic_energy": "Ni 74%, S 26%"}, {"frequency_cm-1": 151, "symmetry": "B2u (∥ b)", "relative_intensity": 0, "raman_active": false, "kinetic_energy": "Al 45%, S 45%"}, {"frequency_cm-1": 198, "symmetry": "B1g", "relative_intensity": null, "raman_active": true, "kinetic_energy": "S 100%"}, {"frequency_cm-1": 198, "symmetry": "B3g", "relative_intensity": null, "raman_active": true, "kinetic_energy": "S 99%"}, {"frequency_cm-1": 202, "symmetry": "Au", "relative_intensity": null, "raman_active": false, "kinetic_energy": "Al 76%, S 24%"}, {"frequency_cm-1": 203, "symmetry": "B1u (∥ c)", "relative_intensity": 0, "raman_active": false, "kinetic_energy": "Al 77%, S 23%"}, {"frequency_cm-1": 216, "symmetry": "B1g", "relative_intensity": null, "raman_active": true, "kinetic_energy": "S 100%"}, {"frequency_cm-1": 217, "symmetry": "B2g", "relative_intensity": null, "raman_active": true, "kinetic_energy": "S 100%"}, {"frequency_cm-1": 223, "symmetry": "Ag", "relative_intensity": null, "raman_active": true, "kinetic_energy": "S 100%"}, {"frequency_cm-1": 287, "symmetry": "Ag", "relative_intensity": null, "raman_active": true, "kinetic_energy": "S 86%"}, {"frequency_cm-1": 292, "symmetry": "B3u (∥ a)", "relative_intensity": 0, "raman_active": false, "kinetic_energy": "S 46%, Ni 29%, Al 25%", "motion": "stretches Ni–S"}, {"frequency_cm-1": 295, "symmetry": "B1u (∥ c)", "relative_intensity": 9, "raman_active": false, "kinetic_energy": "S 51%, Ni 25%, Al 24%", "motion": "stretches Ni–S"}, {"frequency_cm-1": 295, "symmetry": "Au", "relative_intensity": null, "raman_active": false, "kinetic_energy": "S 68%, Al 32%", "motion": "stretches Al–S"}, {"frequency_cm-1": 295, "symmetry": "B2g", "relative_intensity": null, "raman_active": true, "kinetic_energy": "S 86%", "motion": "stretches Ni–S and Al–S"}, {"frequency_cm-1": 297, "symmetry": "B3g", "relative_intensity": null, "raman_active": true, "kinetic_energy": "S 92%"}, {"frequency_cm-1": 301, "symmetry": "B2u (∥ b)", "relative_intensity": 51, "raman_active": false, "kinetic_energy": "Al 54%, S 46%", "motion": "stretches Al–S"}, {"frequency_cm-1": 302, "symmetry": "B2u (∥ b)", "relative_intensity": 0, "raman_active": false, "kinetic_energy": "S 52%, Ni 28%, Al 19%", "motion": "stretches Ni–S"}, {"frequency_cm-1": 312, "symmetry": "B3u (∥ a)", "relative_intensity": 14, "raman_active": false, "kinetic_energy": "S 55%, Al 44%", "motion": "stretches Al–S"}, {"frequency_cm-1": 329, "symmetry": "B3g", "relative_intensity": null, "raman_active": true, "kinetic_energy": "S 82%, Ni 18%", "motion": "stretches Ni–S"}, {"frequency_cm-1": 334, "symmetry": "B2u (∥ b)", "relative_intensity": 65, "raman_active": false, "kinetic_energy": "Al 54%, S 38%", "motion": "stretches Al–S"}, {"frequency_cm-1": 335, "symmetry": "B1u (∥ c)", "relative_intensity": 92, "raman_active": false, "kinetic_energy": "Al 56%, S 43%", "motion": "stretches Al–S"}, {"frequency_cm-1": 340, "symmetry": "Au", "relative_intensity": null, "raman_active": false, "kinetic_energy": "S 64%, Al 36%", "motion": "stretches Al–S"}, {"frequency_cm-1": 348, "symmetry": "B3u (∥ a)", "relative_intensity": 100, "raman_active": false, "kinetic_energy": "Al 65%, S 34%", "motion": "stretches Al–S"}, {"frequency_cm-1": 348, "symmetry": "B1u (∥ c)", "relative_intensity": 19, "raman_active": false, "kinetic_energy": "S 67%, Al 32%", "motion": "stretches Al–S"}, {"frequency_cm-1": 350, "symmetry": "B2g", "relative_intensity": null, "raman_active": true, "kinetic_energy": "S 94%", "motion": "stretches Ni–S and Al–S"}, {"frequency_cm-1": 353, "symmetry": "Ag", "relative_intensity": null, "raman_active": true, "kinetic_energy": "S 95%", "motion": "stretches Ni–S and Al–S"}, {"frequency_cm-1": 373, "symmetry": "B1u (∥ c)", "relative_intensity": 3, "raman_active": false, "kinetic_energy": "S 71%, Al 29%"}, {"frequency_cm-1": 398, "symmetry": "Ag", "relative_intensity": null, "raman_active": true, "kinetic_energy": "S 100%", "motion": "stretches Ni–S and Al–S"}, {"frequency_cm-1": 411, "symmetry": "B2u (∥ b)", "relative_intensity": 89, "raman_active": false, "kinetic_energy": "Al 75%, S 25%", "motion": "stretches Al–S"}, {"frequency_cm-1": 411, "symmetry": "B1u (∥ c)", "relative_intensity": 34, "raman_active": false, "kinetic_energy": "Al 66%, S 34%", "motion": "stretches Al–S"}, {"frequency_cm-1": 413, "symmetry": "B3u (∥ a)", "relative_intensity": 31, "raman_active": false, "kinetic_energy": "Al 66%, S 34%", "motion": "stretches Al–S"}, {"frequency_cm-1": 440, "symmetry": "B1u (∥ c)", "relative_intensity": 5, "raman_active": false, "kinetic_energy": "Al 73%, S 27%", "motion": "stretches Al–S"}]}, "structure": {"cell": {"a": 6.957, "b": 7.23, "c": 9.727}, "sites": [["Ni", "4e", 0, 0.25, 0.6376], ["Al", "4a", 0, 0, 0], ["Al", "4c", 0.25, 0.25, 0.25], ["S", "8h", 0, 0.0236, 0.2467], ["S", "8i", 0.2345, 0.25, 0.0027]], "relaxed_in": "r²SCAN", "starting_structure": "a guess, made by putting other elements into another crystal's structure, and relaxing or resizing it with learned potentials"}, "ground_state": {"method": "r²SCAN", "program": "dft", "energy_above_hull_meV_per_atom": 28, "magnetic_order": "antiferromagnetic", "kind_of_order_is_decided_in_this_method": false}, "notes_on_the_results": {"notes": ["The second strongest line, at 335 cm⁻¹, is 92% as strong as the strongest, so a small error could make them change places.", "The Born charges, as means over directions and each element's atoms, are 1.54 for Ni, 3.24 for Al and −2.01 for S. A line's dipole needn't follow from the mean Born charges, since their principal values run from 1.12 to 2.08 for Ni and from −2.92 to −1.70 for S.", "The remaining notes are on the crystal's structure and ground state.", "The crystal's relaxation began in space group Fd-3m with 14 atoms in the primitive cell, and didn't keep that symmetry.", "The magnetic order is undecided, since the states that were compared may fill their orbitals differently.", "Without a U, the gap in r²SCAN of a compound with moments on an open d shell can be several times too narrow."]}, "run_times": {"this_property": ["r²SCAN finite-difference Γ-point phonons with their ground state (28 atoms, 90 k-points, spin-polarised): 19 min on 16 vCPUs (Intel Xeon).", "r²SCAN single point with Berry-phase polarisation, 16 runs (28 atoms, 120 k-points, spin-polarised): 17 s to 2.2 min each on 16 vCPUs, summing to 23 min.", "HSE06 single point (28 atoms, 24 k-points, spin-polarised): 51 s on 16 vCPUs (Intel Xeon).", "HSE06 DFPT permittivity and Born charges with their ground state (28 atoms, 24 k-points, further k-points of its own for the field's response, spin-polarised): 25 min on 32 vCPUs (Intel Xeon).", "Together these used 25 vCPU-hours."]}}